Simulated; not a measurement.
{"formula": "ZnSb2O6", "space_group": "P4_2/mnm", "property": "the gap and the moments in a hybrid functional", "method": {"name": "a hybrid functional, starting from the crystal as relaxed in r²SCAN", "program": "dft", "settings": {"hybrid": "r2SCANh"}, "run_in": "r²SCANh", "as_run": ["The DFT code calculated the crystal as relaxed in r²SCAN, with no atom moved, in r²SCANh, which has 10% exact exchange at every range, with the rest of exchange and correlation from r²SCAN."], "in_general": "Bands and any moments are made self-consistent in the hybrid from the ground state's magnetic order, with atoms held and without spin–orbit coupling. The less a crystal screens, the more exact exchange it needs. In our tests against 125 nonmagnetic solids' measured gaps, HSE06 was mostly nearer where PBE0 gave under 5 eV, which averaged 0.5 too wide. PBE0 was nearer above. Beyond 6.5 eV both fell short. The DFT code gives the levels and the moments, and our own scripts find the band edges among them."}, "notes": ["The DFT code calculated the crystal as relaxed in r²SCAN, with no atom moved, in r²SCANh, which has 10% exact exchange at every range, with the rest of exchange and correlation from r²SCAN."], "structure": {"cell": {"a": 4.682, "c": 9.294}, "sites": [["Zn", "2a", 0, 0, 0], ["Sb", "4e", 0, 0, 0.3322], ["O", "4f", 0.3111, 0.3111, 0], ["O", "8j", 0.3007, 0.3007, 0.3267]], "relaxed_in": "r²SCAN", "starting_structure": "a measured one from the Crystallography Open Database"}, "values": {"band_gap_by_r²SCANh_in_eV": 2.56}, "notes_on_the_results": {"notes": ["Band gap (r²SCANh): 2.56 eV, direct, at Γ. r²SCAN's own gap is 1.65 eV, from a point near k = (0.43, 0, 0) to Γ, and its least direct gap is 1.67 eV. Here k is in the reciprocal axes of the conventional cell."]}, "run_times": {"this_calculation": ["r²SCANh single point with band energies (18 atoms, 75 k-points, bands at 6 k-points): 32 s on 16 vCPUs (AMD EPYC)."]}}